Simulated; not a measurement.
{"formula": "SrAlTaO5", "space_group": "C2/c", "property": "electronic permittivity and Born charges", "method": {"name": "HSE06 perturbation theory, with the ions held, on the structure from r²SCAN", "program": "dft", "known_error": "In our tests of HSE06 on 19 crystals without moments, the electronic permittivity was typically 2% from the measured one, and at worst 35% too low."}, "notes": ["The indices and the reflectance, at normal incidence, hold well below the gap and above the vibrations, and the polarisability is by Clausius and Mossotti's relation. A single permittivity is a mean over directions, and the single index and the reflectance follow from the mean electronic permittivity. The principal indices are listed lowest first, and the birefringence is their spread.", "Tensors have x along a and y in the plane of a and b, and a Born tensor is that of the atom at its site's listed position, with a row for each direction of the field. An element's sites are numbered in the structure's order.", "The structure's stability wasn't tested in HSE06.", "The values leave out spin–orbit coupling.", "The remaining notes are on the crystal's structure and ground state.", "In a wide-gap oxide of Ti, V, Nb, Ta, Mo or W, the gap in r²SCAN is typically 0 to 15% below the measured edge of absorption, by our tests."], "values": {"electronic_permittivity": 3.48, "refractive_index": 1.87, "principal_refractive_indices": [1.847, 1.848, 1.9], "birefringence": 0.053, "reflectance_below_the_gap": 0.091, "electronic_polarisability_Å3_per_formula_unit": 11.5, "electronic_permittivity_tensor": [[3.42, 0, -0.04], [0, 3.41, 0], [-0.04, 0, 3.6]], "born_charges_e": [{"site": "Sr", "mean": 2.48, "tensor": [[2.52, 0, 0.24], [0, 2.68, 0], [0.32, 0, 2.24]]}, {"site": "Al", "mean": 3.04, "tensor": [[2.88, 0, 0.57], [0, 3.39, 0], [-0.08, 0, 2.85]]}, {"site": "Ta", "mean": 6.62, "tensor": [[6.4, -0.08, -0.79], [0.34, 5.75, 0.04], [-0.42, 0.75, 7.7]]}, {"site": "O1", "mean": -2.87, "tensor": [[-1.89, 0, 1.76], [0, -1.77, 0], [1.73, 0, -4.96]]}, {"site": "O2", "mean": -2.26, "tensor": [[-1.78, -0.01, 0.01], [-0.07, -3.0, -0.68], [0.05, -0.72, -2.0]]}, {"site": "O3", "mean": -2.37, "tensor": [[-3.18, -0.62, -0.91], [-0.7, -2.03, -0.3], [-0.82, -0.32, -1.91]]}]}, "structure": {"cell": {"a": 6.876, "b": 9.124, "c": 7.438, "beta": 114.41}, "sites": [["Sr", "4e", 0, 0.3315, 0.25], ["Al", "4e", 0, 0.6861, 0.25], ["Ta", "4a", 0, 0, 0], ["O", "4e", 0, 0.0642, 0.25], ["O", "8f", 0.0937, 0.2027, 0.6068], ["O", "8f", 0.1979, 0.4357, 0.9059]], "relaxed_in": "r²SCAN", "starting_structure": "a calculated one from the Alexandria database"}, "ground_state": {"method": "r²SCAN", "program": "dft", "energy_above_hull_meV_per_atom": 9, "magnetic_order": "none"}, "run_times": {"this_property": ["HSE06 single point (16 atoms, 16 k-points): 6 s on 16 vCPUs (AMD EPYC).", "HSE06 DFPT permittivity and Born charges with their ground state (16 atoms, 16 k-points, further k-points of its own for the field's response): 60 s on 16 vCPUs (Intel Xeon).", "Together these used 18 vCPU-minutes."]}}